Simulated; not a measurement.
{"material": "amorphous Ti₀.₇Si₀.₃O₂ on GaN", "family": "amorphous insulators on GaN and silicon carbide", "design": {"channel": "GaN", "host": "Ti", "guest": "Si", "share": 0.3, "nitrogen": 0}, "what": "one periodic stack of amorphous Ti₀.₇Si₀.₃O₂ and GaN(0001), with two interfaces", "formula": "Ga120Ti26H18N120O83Si11", "method": "Quenched from the melt with the learned potential PET-MAD, and partly relaxed in r²SCAN with the channel's inner planes held. The barriers use this stack's line-up, HSE06 edges for the channel, and dielectric-dependent PBE0 edges for the vibrating glass. The channel is two mirrored halves, whose backs are capped with hydrogen and face each other across a gap.", "check_against_measurements": {"summary": "Barriers for holes were compared with 18 photoemission values from three groups, mostly of simple oxides on GaN. A change of insulator within one group's values was 0.63 eV off, against 1.03 eV for predicting no change, but among the metal oxides alone it was hardly better than predicting no change. Barriers for electrons failed the same check (1.6 eV off, no better than no change), and oxynitrides, the interface's own dipole and the other properties are unchecked.", "properties": {"barrier for holes": {"bar": "missed, with an error in a change of 0.63 eV, where 0.5 was allowed and predicting no change gives 1.03", "least_change_taken_as_resolved": "0.65 eV"}}, "failed": {"barrier for electrons": "an error in a change of 1.63 eV, against a bar of 0.50 and 1.60 for predicting no change"}}, "known_limit": "Against 12 measured cases on GaN and SiC, ten of this method's conduction edges were within about 0.8 eV, as often high as low. MgO's was about 3 eV too low, and that of an oxide of Al and Ti 1.5 eV too high. So a change in the barrier for electrons between insulators was no better than predicting none.", "caveats": ["By our own rule, a cell is partly crystallised if its cations' strongest Bragg peak is over half a perfect crystal's. Glassy ones have 0.15 to 0.4 of it, and some lie between.", "The hybrid's gaps of these glasses can miss those of real films by about 2 eV either way. Silica's is 9.9 eV against a measured 8.9 (Afanas'ev and Stesmans, 2000), and MgO's barriers on GaN are 2.3 eV for holes and 0.1 for electrons, against a measured 1.2 and 2.8 (Supardan and colleagues, 2019)."], "against_photoemission": "This very pair wasn't compared. In the check's TiO₂ on GaN, the insulator's conduction edge over the channel's valence edge is 0.53 eV above one group's measured value, and the barrier for holes is 0.34 eV above one group's measured value. This design may miss by another amount.", "quench_ps": 13.8, "partly_crystallised": false, "strongest_bragg_peak_of_the_cations": 0.211, "barriers_ev": {"electrons": 1.273, "holes": 1.477}, "r2scan_gap_at_one_k_point_ev": 2.268, "largest_force_left_ev_angstrom": 0.119, "structure_from_learned_potential": {"lattice_angstrom": [[9.567, 5.524, 0.0], [-9.567, 5.524, 0.0], [0.0, 0.0, 46.266]], "sites_fractional": [["Ga", 0.999, 0.501, 0.6081], ["Ga", 0.1675, 0.8348, 0.6042], ["Ga", 0.9962, 0.0026, 0.6066], ["Ga", 0.1685, 0.3321, 0.6078], ["Ga", 0.3333, 0.6647, 0.6065], ["Ga", 0.3257, 0.1612, 0.6056], ["Ga", 0.5023, 0.5069, 0.6094], ["Ga", 0.6655, 0.8363, 0.6053], ["Ga", 0.4962, 0.9977, 0.6038], ["Ga", 0.6663, 0.3351, 0.5998], ["Ga", 0.8329, 0.6709, 0.6038], ["Ga", 0.8355, 0.1693, 0.6071], ["N", 0.1659, 0.6641, 0.5929], ["N", 0.3329, 0.0014, 0.5908], ["N", 0.1633, 0.1664, 0.5915], ["N", 0.3343, 0.4983, 0.5933], ["N", 0.4976, 0.8309, 0.5912], ["N", 0.4972, 0.3345, 0.5946], ["N", 0.6637, 0.6688, 0.5919], ["N", 0.8305, 0.0022, 0.5918], ["N", 0.667, 0.168, 0.5926], ["N", 0.8336, 0.5013, 0.5918], ["N", 0.0005, 0.8376, 0.5922], ["N", 0.0021, 0.3357, 0.5939], ["Ga", 0.1669, 0.6657, 0.5506], ["Ga", 0.333, 0.0003, 0.5494], ["Ga", 0.1654, 0.1667, 0.5502], ["Ga", 0.3333, 0.4994, 0.5511], ["Ga", 0.4996, 0.8319, 0.5498], ["Ga", 0.4977, 0.3339, 0.5504], ["Ga", 0.6652, 0.6668, 0.5502], ["Ga", 0.8333, 0.0001, 0.5502], ["Ga", 0.6673, 0.1654, 0.5496], ["Ga", 0.8354, 0.5015, 0.5494], ["Ga", 0.0005, 0.8351, 0.5501], ["Ga", 0.0011, 0.3338, 0.5513], ["N", 0.0, 0.5, 0.5365], ["N", 0.1667, 0.8333, 0.5365], ["N", 0.0, 0.0, 0.5365], ["N", 0.1667, 0.3333, 0.5365], ["N", 0.3333, 0.6667, 0.5365], ["N", 0.3333, 0.1667, 0.5365], ["N", 0.5, 0.5, 0.5365], ["N", 0.6667, 0.8333, 0.5365], ["N", 0.5, 0.0, 0.5365], ["N", 0.6667, 0.3333, 0.5365], ["N", 0.8333, 0.6667, 0.5365], ["N", 0.8333, 0.1667, 0.5365], ["Ga", 0.0, 0.5, 0.4942], ["Ga", 0.1667, 0.8333, 0.4942], ["Ga", 0.0, 0.0, 0.4942], ["Ga", 0.1667, 0.3333, 0.4942], ["Ga", 0.3333, 0.6667, 0.4942], ["Ga", 0.3333, 0.1667, 0.4942], ["Ga", 0.5, 0.5, 0.4942], ["Ga", 0.6667, 0.8333, 0.4942], ["Ga", 0.5, 0.0, 0.4942], ["Ga", 0.6667, 0.3333, 0.4942], ["Ga", 0.8333, 0.6667, 0.4942], ["Ga", 0.8333, 0.1667, 0.4942], ["N", 0.1667, 0.6667, 0.4803], ["N", 0.3333, 1.0, 0.4803], ["N", 0.1667, 0.1667, 0.4803], ["N", 0.3333, 0.5, 0.4803], ["N", 0.5, 0.8333, 0.4803], ["N", 0.5, 0.3333, 0.4803], ["N", 0.6667, 0.6667, 0.4803], ["N", 0.8333, 1.0, 0.4803], ["N", 0.6667, 0.1667, 0.4803], ["N", 0.8333, 0.5, 0.4803], ["N", 0.0, 0.8333, 0.4803], ["N", 1.0, 0.3333, 0.4803], ["Ga", 0.1667, 0.6667, 0.438], ["Ga", 0.3333, 1.0, 0.438], ["Ga", 0.1667, 0.1667, 0.438], ["Ga", 0.3333, 0.5, 0.438], ["Ga", 0.5, 0.8333, 0.438], ["Ga", 0.5, 0.3333, 0.438], ["Ga", 0.6667, 0.6667, 0.438], ["Ga", 0.8333, 1.0, 0.438], ["Ga", 0.6667, 0.1667, 0.438], ["Ga", 0.8333, 0.5, 0.438], ["Ga", 0.0, 0.8333, 0.438], ["Ga", 1.0, 0.3333, 0.438], ["N", 0.0, 0.5, 0.4242], ["N", 0.1667, 0.8333, 0.4242], ["N", 0.0, 0.0, 0.4242], ["N", 0.1667, 0.3333, 0.4242], ["N", 0.3333, 0.6667, 0.4242], ["N", 0.3333, 0.1667, 0.4242], ["N", 0.5, 0.5, 0.4242], ["N", 0.6667, 0.8333, 0.4242], ["N", 0.5, 0.0, 0.4242], ["N", 0.6667, 0.3333, 0.4242], ["N", 0.8333, 0.6667, 0.4242], ["N", 0.8333, 0.1667, 0.4242], ["Ga", 0.0, 0.5, 0.3819], ["Ga", 0.1667, 0.8333, 0.3819], ["Ga", 0.0, 0.0, 0.3819], ["Ga", 0.1667, 0.3333, 0.3819], ["Ga", 0.3333, 0.6667, 0.3819], ["Ga", 0.3333, 0.1667, 0.3819], ["Ga", 0.5, 0.5, 0.3819], ["Ga", 0.6667, 0.8333, 0.3819], ["Ga", 0.5, 0.0, 0.3819], ["Ga", 0.6667, 0.3333, 0.3819], ["Ga", 0.8333, 0.6667, 0.3819], ["Ga", 0.8333, 0.1667, 0.3819], ["N", 0.1667, 0.6667, 0.3681], ["N", 0.3333, 1.0, 0.3681], ["N", 0.1667, 0.1667, 0.3681], ["N", 0.3333, 0.5, 0.3681], ["N", 0.5, 0.8333, 0.3681], ["N", 0.5, 0.3333, 0.3681], ["N", 0.6667, 0.6667, 0.3681], ["N", 0.8333, 1.0, 0.3681], ["N", 0.6667, 0.1667, 0.3681], ["N", 0.8333, 0.5, 0.3681], ["N", 0.0, 0.8333, 0.3681], ["N", 1.0, 0.3333, 0.3681], ["H", 0.3333, 1.0, 0.346], ["H", 0.1667, 0.1667, 0.346], ["H", 0.3333, 0.5, 0.346], ["H", 0.5, 0.8333, 0.346], ["H", 0.6667, 0.6667, 0.346], ["H", 0.6667, 0.1667, 0.346], ["H", 0.8333, 0.5, 0.346], ["H", 0.0, 0.8333, 0.346], ["H", 1.0, 0.3333, 0.346], ["Ga", 0.0027, 0.5029, 0.9997], ["Ga", 0.1635, 0.8307, 0.0046], ["Ga", 0.0086, 0.0043, 0.0009], ["Ga", 0.1704, 0.3359, 0.9997], ["Ga", 0.3342, 0.6698, 0.0004], ["Ga", 0.336, 0.1696, 0.9991], ["Ga", 0.5026, 0.5032, 0.0007], ["Ga", 0.6693, 0.8361, 0.001], ["Ga", 0.4959, 0.0002, 0.9999], ["Ga", 0.6702, 0.334, 0.0018], ["Ga", 0.8361, 0.6732, 0.999], ["Ga", 0.84, 0.1668, 0.9977], ["N", 0.167, 0.6643, 0.0157], ["N", 0.332, 0.0033, 0.0147], ["N", 0.1727, 0.1717, 0.0146], ["N", 0.3354, 0.5046, 0.014], ["N", 0.5022, 0.8375, 0.0138], ["N", 0.503, 0.3349, 0.0143], ["N", 0.6684, 0.6679, 0.0139], ["N", 0.8392, 0.0022, 0.0135], ["N", 0.6702, 0.1629, 0.013], ["N", 0.8353, 0.5051, 0.013], ["N", 0.9979, 0.834, 0.0157], ["N", 0.0021, 0.3342, 0.013], ["Ga", 0.1666, 0.6652, 0.0569], ["Ga", 0.3338, 0.0016, 0.0565], ["Ga", 0.168, 0.1675, 0.0562], ["Ga", 0.3334, 0.5006, 0.0559], ["Ga", 0.5001, 0.8339, 0.056], ["Ga", 0.4999, 0.3333, 0.0561], ["Ga", 0.6672, 0.6665, 0.056], ["Ga", 0.8345, 0.0009, 0.0557], ["Ga", 0.6676, 0.1654, 0.0556], ["Ga", 0.8342, 0.5016, 0.0556], ["Ga", 0.9987, 0.8332, 0.0569], ["Ga", 0.0003, 0.3331, 0.0554], ["N", 0.0, 0.5, 0.07], ["N", 0.1667, 0.8333, 0.07], ["N", 0.0, 0.0, 0.07], ["N", 0.1667, 0.3333, 0.07], ["N", 0.3333, 0.6667, 0.07], ["N", 0.3333, 0.1667, 0.07], ["N", 0.5, 0.5, 0.07], ["N", 0.6667, 0.8333, 0.07], ["N", 0.5, 0.0, 0.07], ["N", 0.6667, 0.3333, 0.07], ["N", 0.8333, 0.6667, 0.07], ["N", 0.8333, 0.1667, 0.07], ["Ga", 0.0, 0.5, 0.1123], ["Ga", 0.1667, 0.8333, 0.1123], ["Ga", 0.0, 0.0, 0.1123], ["Ga", 0.1667, 0.3333, 0.1123], ["Ga", 0.3333, 0.6667, 0.1123], ["Ga", 0.3333, 0.1667, 0.1123], ["Ga", 0.5, 0.5, 0.1123], ["Ga", 0.6667, 0.8333, 0.1123], ["Ga", 0.5, 0.0, 0.1123], ["Ga", 0.6667, 0.3333, 0.1123], ["Ga", 0.8333, 0.6667, 0.1123], ["Ga", 0.8333, 0.1667, 0.1123], ["N", 0.1667, 0.6667, 0.1261], ["N", 0.3333, 1.0, 0.1261], ["N", 0.1667, 0.1667, 0.1261], ["N", 0.3333, 0.5, 0.1261], ["N", 0.5, 0.8333, 0.1261], ["N", 0.5, 0.3333, 0.1261], ["N", 0.6667, 0.6667, 0.1261], ["N", 0.8333, 1.0, 0.1261], ["N", 0.6667, 0.1667, 0.1261], ["N", 0.8333, 0.5, 0.1261], ["N", 0.0, 0.8333, 0.1261], ["N", 1.0, 0.3333, 0.1261], ["Ga", 0.1667, 0.6667, 0.1684], ["Ga", 0.3333, 1.0, 0.1684], ["Ga", 0.1667, 0.1667, 0.1684], ["Ga", 0.3333, 0.5, 0.1684], ["Ga", 0.5, 0.8333, 0.1684], ["Ga", 0.5, 0.3333, 0.1684], ["Ga", 0.6667, 0.6667, 0.1684], ["Ga", 0.8333, 1.0, 0.1684], ["Ga", 0.6667, 0.1667, 0.1684], ["Ga", 0.8333, 0.5, 0.1684], ["Ga", 0.0, 0.8333, 0.1684], ["Ga", 1.0, 0.3333, 0.1684], ["N", 0.0, 0.5, 0.1822], ["N", 0.1667, 0.8333, 0.1822], ["N", 0.0, 0.0, 0.1822], ["N", 0.1667, 0.3333, 0.1822], ["N", 0.3333, 0.6667, 0.1822], ["N", 0.3333, 0.1667, 0.1822], ["N", 0.5, 0.5, 0.1822], ["N", 0.6667, 0.8333, 0.1822], ["N", 0.5, 0.0, 0.1822], ["N", 0.6667, 0.3333, 0.1822], ["N", 0.8333, 0.6667, 0.1822], ["N", 0.8333, 0.1667, 0.1822], ["Ga", 0.0, 0.5, 0.2245], ["Ga", 0.1667, 0.8333, 0.2245], ["Ga", 0.0, 0.0, 0.2245], ["Ga", 0.1667, 0.3333, 0.2245], ["Ga", 0.3333, 0.6667, 0.2245], ["Ga", 0.3333, 0.1667, 0.2245], ["Ga", 0.5, 0.5, 0.2245], ["Ga", 0.6667, 0.8333, 0.2245], ["Ga", 0.5, 0.0, 0.2245], ["Ga", 0.6667, 0.3333, 0.2245], ["Ga", 0.8333, 0.6667, 0.2245], ["Ga", 0.8333, 0.1667, 0.2245], ["N", 0.1667, 0.6667, 0.2384], ["N", 0.3333, 1.0, 0.2384], ["N", 0.1667, 0.1667, 0.2384], ["N", 0.3333, 0.5, 0.2384], ["N", 0.5, 0.8333, 0.2384], ["N", 0.5, 0.3333, 0.2384], ["N", 0.6667, 0.6667, 0.2384], ["N", 0.8333, 1.0, 0.2384], ["N", 0.6667, 0.1667, 0.2384], ["N", 0.8333, 0.5, 0.2384], ["N", 0.0, 0.8333, 0.2384], ["N", 1.0, 0.3333, 0.2384], ["H", 0.3333, 1.0, 0.2604], ["H", 0.1667, 0.1667, 0.2604], ["H", 0.3333, 0.5, 0.2604], ["H", 0.5, 0.8333, 0.2604], ["H", 0.6667, 0.6667, 0.2604], ["H", 0.6667, 0.1667, 0.2604], ["H", 0.8333, 0.5, 0.2604], ["H", 0.0, 0.8333, 0.2604], ["H", 1.0, 0.3333, 0.2604], ["O", 0.8119, 0.0585, 0.8953], ["Ti", 0.4679, 0.7378, 0.7763], ["Ti", 0.3535, 0.1971, 0.7272], ["Ti", 0.3486, 0.4139, 0.826], ["Ti", 0.1722, 0.8382, 0.6797], ["O", 0.4765, 0.9659, 0.6421], ["O", 0.0391, 0.9676, 0.7916], ["O", 0.488, 0.4928, 0.961], ["O", 0.6648, 0.6025, 0.9074], ["O", 0.0686, 0.3774, 0.7498], ["O", 0.1973, 0.3198, 0.6469], ["Ti", 0.1667, 0.1581, 0.6645], ["O", 0.2051, 0.3279, 0.9611], ["O", 0.817, 0.3669, 0.774], ["Ti", 0.5174, 0.1096, 0.8334], ["Si", 0.2446, 0.2528, 0.8892], ["Ti", 0.9551, 0.3247, 0.7811], ["O", 0.9961, 0.6296, 0.774], ["O", 0.4603, 0.347, 0.7494], ["Ti", 0.0264, 0.1047, 0.8115], ["O", 0.4682, 0.3729, 0.8116], ["O", 0.6189, 0.0906, 0.9219], ["O", 0.8135, 0.6652, 0.6422], ["O", 0.7378, 0.4973, 0.8668], ["O", 0.0937, 0.9501, 0.6902], ["Si", 0.939, 0.9048, 0.7052], ["O", 0.2757, 0.1179, 0.6435], ["O", 0.3777, 0.2175, 0.9584], ["O", 0.8273, 0.1657, 0.6469], ["O", 0.3504, 0.8609, 0.6922], ["O", 0.9967, 0.4912, 0.961], ["Ti", 0.684, 0.9501, 0.8227], ["O", 0.4917, 0.6191, 0.7554], ["Ti", 0.9204, 0.991, 0.8755], ["O", 0.5932, 0.8416, 0.8537], ["O", 0.2629, 0.7278, 0.7867], ["O", 0.8155, 0.8106, 0.8638], ["O", 0.7749, 0.5529, 0.8052], ["O", 0.634, 0.9893, 0.6915], ["O", 0.4549, 0.1054, 0.7226], ["Ti", 0.7301, 0.7625, 0.9341], ["O", 0.2675, 0.3499, 0.8616], ["Ti", 0.6442, 0.4593, 0.8323], ["Si", 0.2183, 0.0256, 0.8552], ["Si", 0.0895, 0.9539, 0.7597], ["O", 0.2359, 0.4746, 0.702], ["O", 0.867, 0.0469, 0.8399], ["O", 0.96, 0.3533, 0.9127], ["O", 0.3559, 0.5796, 0.8099], ["Ti", 0.938, 0.1882, 0.9226], ["O", 0.8522, 0.522, 0.9179], ["O", 0.5266, 0.5294, 0.6491], ["O", 0.6655, 0.8666, 0.6456], ["Ti", 0.2986, 0.8325, 0.944], ["O", 0.1198, 0.6267, 0.9125], ["O", 0.0743, 0.0105, 0.9636], ["O", 0.9781, 0.0314, 0.6455], ["Ti", 0.574, 0.523, 0.74], ["O", 0.6127, 0.7975, 0.9062], ["O", 0.1991, 0.1083, 0.7487], ["O", 0.1778, 0.8844, 0.9172], ["O", 0.082, 0.045, 0.8486], ["Ti", 0.0356, 0.8667, 0.9415], ["O", 0.6686, 0.2995, 0.9629], ["Si", 0.9326, 0.5108, 0.6786], ["Ti", 0.4946, 0.9675, 0.7177], ["O", 0.1568, 0.8633, 0.8622], ["O", 0.0307, 0.6734, 0.6896], ["O", 0.9711, 0.4877, 0.6466], ["O", 0.902, 0.145, 0.79], ["O", 0.5421, 0.5161, 0.7017], ["O", 0.1361, 0.7972, 0.9657], ["O", 0.385, 0.8467, 0.9045], ["Ti", 0.4889, 0.8407, 0.664], ["O", 0.1794, 0.2689, 0.808], ["O", 0.1761, 0.6377, 0.7344], ["O", 0.747, 0.5494, 0.7495], ["O", 0.5852, 0.3261, 0.91], ["O", 0.9523, 0.8825, 0.7393], ["O", 0.8034, 0.7644, 0.6937], ["Ti", 0.6323, 0.7071, 0.8725], ["O", 0.8806, 0.1559, 0.9587], ["O", 0.2252, 0.6676, 0.8546], ["O", 0.0784, 0.1661, 0.9], ["O", 0.2902, 0.136, 0.882], ["Si", 0.7087, 0.4821, 0.901], ["O", 0.3658, 0.6632, 0.6462], ["Ti", 0.2084, 0.6045, 0.8188], ["O", 0.5534, 0.0525, 0.8668], ["Si", 0.9802, 0.498, 0.9272], ["O", 0.1685, 0.8219, 0.643], ["O", 0.0512, 0.4446, 0.8112], ["O", 0.4854, 0.8704, 0.7501], ["Si", 0.1518, 0.7159, 0.7613], ["O", 0.1758, 0.8694, 0.7546], ["Ti", 0.8045, 0.0225, 0.6673], ["Ti", 0.7076, 0.5976, 0.6728], ["O", 0.6752, 0.8325, 0.9617], ["O", 0.9026, 0.8885, 0.9162], ["O", 0.5832, 0.025, 0.8092], ["Si", 0.116, 0.478, 0.7213], ["O", 0.7707, 0.4751, 0.6819], ["O", 0.9749, 0.4283, 0.7022], ["O", 0.852, 0.7212, 0.9591], ["O", 0.5403, 0.556, 0.8488], ["Si", 0.3531, 0.3519, 0.949], ["Ti", 0.5424, 0.1949, 0.9384], ["Ti", 0.3963, 0.5452, 0.6792], ["O", 0.343, 0.3543, 0.9143], ["Si", 0.8287, 0.5207, 0.7752], ["O", 0.3304, 0.7109, 0.962], ["Ti", 0.2123, 0.7675, 0.8861], ["Ti", 0.5907, 0.963, 0.8959], ["O", 0.6343, 0.8193, 0.795], ["O", 0.4843, 0.7094, 0.6936], ["O", 0.9214, 0.0407, 0.6984], ["O", 0.2888, 0.2394, 0.6956], ["O", 0.6345, 0.2892, 0.8303], ["O", 0.3335, 0.0684, 0.8299], ["O", 0.4338, 0.9996, 0.961]]}, "structure_after_r2scan": {"lattice_angstrom": [[9.567, 5.524, 0.0], [-9.567, 5.524, 0.0], [0.0, 0.0, 46.266]], "sites_fractional": [["Ga", 0.9992, 0.5022, 0.6079], ["Ga", 0.1675, 0.8356, 0.6045], ["Ga", 0.9968, 0.0044, 0.607], ["Ga", 0.1692, 0.3338, 0.6079], ["Ga", 0.3342, 0.6666, 0.6067], ["Ga", 0.3265, 0.1625, 0.6061], ["Ga", 0.5031, 0.5084, 0.6095], ["Ga", 0.6663, 0.8384, 0.6058], ["Ga", 0.4966, 0.9995, 0.604], ["Ga", 0.6668, 0.336, 0.6001], ["Ga", 0.833, 0.6719, 0.6045], ["Ga", 0.8361, 0.1711, 0.6069], ["N", 0.1665, 0.6656, 0.5929], ["N", 0.3328, 0.0024, 0.5909], ["N", 0.1642, 0.1677, 0.5917], ["N", 0.3352, 0.5004, 0.5934], ["N", 0.4985, 0.8327, 0.5914], ["N", 0.4977, 0.3359, 0.5946], ["N", 0.6644, 0.6708, 0.5922], ["N", 0.8314, 0.0037, 0.5919], ["N", 0.6676, 0.1691, 0.5925], ["N", 0.8337, 0.503, 0.5919], ["N", 0.0009, 0.8388, 0.5925], ["N", 0.0029, 0.3373, 0.5937], ["Ga", 0.1671, 0.6661, 0.5507], ["Ga", 0.333, 0.0004, 0.5496], ["Ga", 0.1655, 0.1668, 0.5504], ["Ga", 0.3334, 0.4997, 0.5512], ["Ga", 0.4997, 0.8322, 0.55], ["Ga", 0.4976, 0.334, 0.5505], ["Ga", 0.6654, 0.6672, 0.5504], ["Ga", 0.8333, 0.0002, 0.5503], ["Ga", 0.6673, 0.1656, 0.5497], ["Ga", 0.8354, 0.5018, 0.5496], ["Ga", 0.0005, 0.8353, 0.5504], ["Ga", 0.0013, 0.334, 0.5512], ["N", 0.0, 0.5, 0.5365], ["N", 0.1667, 0.8333, 0.5365], ["N", 0.0, 0.0, 0.5365], ["N", 0.1667, 0.3333, 0.5365], ["N", 0.3333, 0.6667, 0.5365], ["N", 0.3333, 0.1667, 0.5365], ["N", 0.5, 0.5, 0.5365], ["N", 0.6667, 0.8333, 0.5365], ["N", 0.5, 0.0, 0.5365], ["N", 0.6667, 0.3333, 0.5365], ["N", 0.8333, 0.6667, 0.5365], ["N", 0.8333, 0.1667, 0.5365], ["Ga", 0.0, 0.5, 0.4942], ["Ga", 0.1667, 0.8333, 0.4942], ["Ga", 0.0, 0.0, 0.4942], ["Ga", 0.1667, 0.3333, 0.4942], ["Ga", 0.3333, 0.6667, 0.4942], ["Ga", 0.3333, 0.1667, 0.4942], ["Ga", 0.5, 0.5, 0.4942], ["Ga", 0.6667, 0.8333, 0.4942], ["Ga", 0.5, 0.0, 0.4942], ["Ga", 0.6667, 0.3333, 0.4942], ["Ga", 0.8333, 0.6667, 0.4942], ["Ga", 0.8333, 0.1667, 0.4942], ["N", 0.1667, 0.6667, 0.4803], ["N", 0.3333, 1.0, 0.4803], ["N", 0.1667, 0.1667, 0.4803], ["N", 0.3333, 0.5, 0.4803], ["N", 0.5, 0.8333, 0.4803], ["N", 0.5, 0.3333, 0.4803], ["N", 0.6667, 0.6667, 0.4803], ["N", 0.8333, 1.0, 0.4803], ["N", 0.6667, 0.1667, 0.4803], ["N", 0.8333, 0.5, 0.4803], ["N", 0.0, 0.8333, 0.4803], ["N", 1.0, 0.3333, 0.4803], ["Ga", 0.1667, 0.6667, 0.438], ["Ga", 0.3333, 1.0, 0.438], ["Ga", 0.1667, 0.1667, 0.438], ["Ga", 0.3333, 0.5, 0.438], ["Ga", 0.5, 0.8333, 0.438], ["Ga", 0.5, 0.3333, 0.438], ["Ga", 0.6667, 0.6667, 0.438], ["Ga", 0.8333, 1.0, 0.438], ["Ga", 0.6667, 0.1667, 0.438], ["Ga", 0.8333, 0.5, 0.438], ["Ga", 0.0, 0.8333, 0.438], ["Ga", 1.0, 0.3333, 0.438], ["N", 0.0, 0.5, 0.4242], ["N", 0.1667, 0.8333, 0.4242], ["N", 0.0, 0.0, 0.4242], ["N", 0.1667, 0.3333, 0.4242], ["N", 0.3333, 0.6667, 0.4242], ["N", 0.3333, 0.1667, 0.4242], ["N", 0.5, 0.5, 0.4242], ["N", 0.6667, 0.8333, 0.4242], ["N", 0.5, 0.0, 0.4242], ["N", 0.6667, 0.3333, 0.4242], ["N", 0.8333, 0.6667, 0.4242], ["N", 0.8333, 0.1667, 0.4242], ["Ga", 0.0, 0.5, 0.3819], ["Ga", 0.1667, 0.8333, 0.3819], ["Ga", 0.0, 0.0, 0.3819], ["Ga", 0.1667, 0.3333, 0.3819], ["Ga", 0.3333, 0.6667, 0.3819], ["Ga", 0.3333, 0.1667, 0.3819], ["Ga", 0.5, 0.5, 0.3819], ["Ga", 0.6667, 0.8333, 0.3819], ["Ga", 0.5, 0.0, 0.3819], ["Ga", 0.6667, 0.3333, 0.3819], ["Ga", 0.8333, 0.6667, 0.3819], ["Ga", 0.8333, 0.1667, 0.3819], ["N", 0.1667, 0.6667, 0.3681], ["N", 0.3333, 1.0, 0.3681], ["N", 0.1667, 0.1667, 0.3681], ["N", 0.3333, 0.5, 0.3681], ["N", 0.5, 0.8333, 0.3681], ["N", 0.5, 0.3333, 0.3681], ["N", 0.6667, 0.6667, 0.3681], ["N", 0.8333, 1.0, 0.3681], ["N", 0.6667, 0.1667, 0.3681], ["N", 0.8333, 0.5, 0.3681], ["N", 0.0, 0.8333, 0.3681], ["N", 1.0, 0.3333, 0.3681], ["H", 0.3333, 1.0, 0.346], ["H", 0.1667, 0.1667, 0.346], ["H", 0.3333, 0.5, 0.346], ["H", 0.5, 0.8333, 0.346], ["H", 0.6667, 0.6667, 0.346], ["H", 0.6667, 0.1667, 0.346], ["H", 0.8333, 0.5, 0.346], ["H", 0.0, 0.8333, 0.346], ["H", 1.0, 0.3333, 0.346], ["Ga", 0.0009, 0.4986, 0.9989], ["Ga", 0.1619, 0.8276, 0.0049], ["Ga", 0.0063, 0.0002, 0.0005], ["Ga", 0.17, 0.333, 0.0003], ["Ga", 0.332, 0.6662, 0.0], ["Ga", 0.3347, 0.1664, 0.9998], ["Ga", 0.5014, 0.5, 0.0002], ["Ga", 0.6686, 0.8327, 0.0008], ["Ga", 0.4946, 0.9969, 0.0004], ["Ga", 0.6683, 0.3294, 0.001], ["Ga", 0.8342, 0.6684, 0.9992], ["Ga", 0.8383, 0.1631, 0.9981], ["N", 0.1649, 0.6602, 0.0154], ["N", 0.3309, 0.0, 0.0148], ["N", 0.1704, 0.1667, 0.0146], ["N", 0.3358, 0.5027, 0.014], ["N", 0.5009, 0.8339, 0.0134], ["N", 0.5025, 0.3323, 0.0141], ["N", 0.6671, 0.6644, 0.0139], ["N", 0.8377, 0.9986, 0.0136], ["N", 0.6686, 0.1599, 0.0132], ["N", 0.8337, 0.5002, 0.0127], ["N", 0.996, 0.8306, 0.0156], ["N", 0.0011, 0.3313, 0.0129], ["Ga", 0.1663, 0.6645, 0.0567], ["Ga", 0.3335, 0.0012, 0.0567], ["Ga", 0.1673, 0.1666, 0.0562], ["Ga", 0.3336, 0.5006, 0.0559], ["Ga", 0.4999, 0.8334, 0.0559], ["Ga", 0.5002, 0.3333, 0.056], ["Ga", 0.6669, 0.666, 0.0559], ["Ga", 0.8343, 0.0003, 0.0557], ["Ga", 0.6674, 0.1653, 0.0557], ["Ga", 0.8339, 0.5008, 0.0555], ["Ga", 0.9983, 0.833, 0.0569], ["Ga", 0.0001, 0.333, 0.0554], ["N", 0.0, 0.5, 0.07], ["N", 0.1667, 0.8333, 0.07], ["N", 0.0, 0.0, 0.07], ["N", 0.1667, 0.3333, 0.07], ["N", 0.3333, 0.6667, 0.07], ["N", 0.3333, 0.1667, 0.07], ["N", 0.5, 0.5, 0.07], ["N", 0.6667, 0.8333, 0.07], ["N", 0.5, 0.0, 0.07], ["N", 0.6667, 0.3333, 0.07], ["N", 0.8333, 0.6667, 0.07], ["N", 0.8333, 0.1667, 0.07], ["Ga", 0.0, 0.5, 0.1123], ["Ga", 0.1667, 0.8333, 0.1123], ["Ga", 0.0, 0.0, 0.1123], ["Ga", 0.1667, 0.3333, 0.1123], ["Ga", 0.3333, 0.6667, 0.1123], ["Ga", 0.3333, 0.1667, 0.1123], ["Ga", 0.5, 0.5, 0.1123], ["Ga", 0.6667, 0.8333, 0.1123], ["Ga", 0.5, 0.0, 0.1123], ["Ga", 0.6667, 0.3333, 0.1123], ["Ga", 0.8333, 0.6667, 0.1123], ["Ga", 0.8333, 0.1667, 0.1123], ["N", 0.1667, 0.6667, 0.1261], ["N", 0.3333, 1.0, 0.1261], ["N", 0.1667, 0.1667, 0.1261], ["N", 0.3333, 0.5, 0.1261], ["N", 0.5, 0.8333, 0.1261], ["N", 0.5, 0.3333, 0.1261], ["N", 0.6667, 0.6667, 0.1261], ["N", 0.8333, 1.0, 0.1261], ["N", 0.6667, 0.1667, 0.1261], ["N", 0.8333, 0.5, 0.1261], ["N", 0.0, 0.8333, 0.1261], ["N", 1.0, 0.3333, 0.1261], ["Ga", 0.1667, 0.6667, 0.1684], ["Ga", 0.3333, 1.0, 0.1684], ["Ga", 0.1667, 0.1667, 0.1684], ["Ga", 0.3333, 0.5, 0.1684], ["Ga", 0.5, 0.8333, 0.1684], ["Ga", 0.5, 0.3333, 0.1684], ["Ga", 0.6667, 0.6667, 0.1684], ["Ga", 0.8333, 1.0, 0.1684], ["Ga", 0.6667, 0.1667, 0.1684], ["Ga", 0.8333, 0.5, 0.1684], ["Ga", 0.0, 0.8333, 0.1684], ["Ga", 1.0, 0.3333, 0.1684], ["N", 0.0, 0.5, 0.1822], ["N", 0.1667, 0.8333, 0.1822], ["N", 0.0, 0.0, 0.1822], ["N", 0.1667, 0.3333, 0.1822], ["N", 0.3333, 0.6667, 0.1822], ["N", 0.3333, 0.1667, 0.1822], ["N", 0.5, 0.5, 0.1822], ["N", 0.6667, 0.8333, 0.1822], ["N", 0.5, 0.0, 0.1822], ["N", 0.6667, 0.3333, 0.1822], ["N", 0.8333, 0.6667, 0.1822], ["N", 0.8333, 0.1667, 0.1822], ["Ga", 0.0, 0.5, 0.2245], ["Ga", 0.1667, 0.8333, 0.2245], ["Ga", 0.0, 0.0, 0.2245], ["Ga", 0.1667, 0.3333, 0.2245], ["Ga", 0.3333, 0.6667, 0.2245], ["Ga", 0.3333, 0.1667, 0.2245], ["Ga", 0.5, 0.5, 0.2245], ["Ga", 0.6667, 0.8333, 0.2245], ["Ga", 0.5, 0.0, 0.2245], ["Ga", 0.6667, 0.3333, 0.2245], ["Ga", 0.8333, 0.6667, 0.2245], ["Ga", 0.8333, 0.1667, 0.2245], ["N", 0.1667, 0.6667, 0.2384], ["N", 0.3333, 1.0, 0.2384], ["N", 0.1667, 0.1667, 0.2384], ["N", 0.3333, 0.5, 0.2384], ["N", 0.5, 0.8333, 0.2384], ["N", 0.5, 0.3333, 0.2384], ["N", 0.6667, 0.6667, 0.2384], ["N", 0.8333, 1.0, 0.2384], ["N", 0.6667, 0.1667, 0.2384], ["N", 0.8333, 0.5, 0.2384], ["N", 0.0, 0.8333, 0.2384], ["N", 1.0, 0.3333, 0.2384], ["H", 0.3333, 1.0, 0.2604], ["H", 0.1667, 0.1667, 0.2604], ["H", 0.3333, 0.5, 0.2604], ["H", 0.5, 0.8333, 0.2604], ["H", 0.6667, 0.6667, 0.2604], ["H", 0.6667, 0.1667, 0.2604], ["H", 0.8333, 0.5, 0.2604], ["H", 0.0, 0.8333, 0.2604], ["H", 1.0, 0.3333, 0.2604], ["O", 0.7881, 0.024, 0.8957], ["Ti", 0.4795, 0.7761, 0.7762], ["Ti", 0.3569, 0.2164, 0.7289], ["Ti", 0.3293, 0.3852, 0.8277], ["Ti", 0.1745, 0.8445, 0.68], ["O", 0.4807, 0.9754, 0.6423], ["O", 0.0309, 0.9606, 0.7919], ["O", 0.4893, 0.4851, 0.9602], ["O", 0.6501, 0.5729, 0.9059], ["O", 0.0704, 0.3749, 0.7484], ["O", 0.1962, 0.3236, 0.647], ["Ti", 0.1686, 0.1634, 0.6647], ["O", 0.2076, 0.3245, 0.9624], ["O", 0.8138, 0.3651, 0.7696], ["Ti", 0.4912, 0.0701, 0.8309], ["Si", 0.2224, 0.2313, 0.8909], ["Ti", 0.9493, 0.3203, 0.7788], ["O", 0.989, 0.6282, 0.7754], ["O", 0.4522, 0.3708, 0.7512], ["Ti", 0.9998, 0.0873, 0.8115], ["O", 0.4406, 0.3291, 0.8135], ["O", 0.5978, 0.0657, 0.9191], ["O", 0.815, 0.6727, 0.6428], ["O", 0.7131, 0.4472, 0.8654], ["O", 0.0926, 0.9538, 0.6896], ["Si", 0.9397, 0.9086, 0.7053], ["O", 0.2829, 0.1277, 0.6444], ["O", 0.3732, 0.2071, 0.959], ["O", 0.8309, 0.1729, 0.6467], ["O", 0.3559, 0.8746, 0.693], ["O", 0.9865, 0.4783, 0.9601], ["Ti", 0.6436, 0.9202, 0.8296], ["O", 0.496, 0.6483, 0.7556], ["Ti", 0.8951, 0.958, 0.8753], ["O", 0.5498, 0.7874, 0.8564], ["O", 0.262, 0.7164, 0.7858], ["O", 0.7901, 0.7798, 0.8628], ["O", 0.7518, 0.5228, 0.8045], ["O", 0.6378, 0.0026, 0.6908], ["O", 0.4647, 0.1331, 0.7221], ["Ti", 0.7136, 0.7355, 0.9341], ["O", 0.245, 0.3281, 0.8633], ["Ti", 0.6209, 0.4152, 0.8305], ["Si", 0.1897, 0.999, 0.8569], ["Si", 0.0922, 0.9552, 0.7606], ["O", 0.2395, 0.4857, 0.7014], ["O", 0.8355, 0.0187, 0.8401], ["O", 0.9343, 0.3259, 0.9122], ["O", 0.3387, 0.5492, 0.8129], ["Ti", 0.9113, 0.161, 0.9223], ["O", 0.8297, 0.4927, 0.9176], ["O", 0.5274, 0.5336, 0.6492], ["O", 0.6675, 0.8727, 0.6459], ["Ti", 0.292, 0.8242, 0.944], ["O", 0.096, 0.5965, 0.9096], ["O", 0.0569, 0.9951, 0.9624], ["O", 0.9807, 0.0361, 0.6457], ["Ti", 0.5726, 0.5443, 0.7408], ["O", 0.5947, 0.7657, 0.9074], ["O", 0.2092, 0.1102, 0.7511], ["O", 0.1665, 0.862, 0.9175], ["O", 0.0558, 0.021, 0.8493], ["Ti", 0.0225, 0.8487, 0.9415], ["O", 0.66, 0.282, 0.9623], ["Si", 0.9341, 0.5161, 0.6784], ["Ti", 0.5033, 0.9941, 0.7164], ["O", 0.1211, 0.8356, 0.8639], ["O", 0.0332, 0.6787, 0.6894], ["O", 0.9727, 0.4956, 0.6462], ["O", 0.8941, 0.1423, 0.7888], ["O", 0.5413, 0.523, 0.7021], ["O", 0.1326, 0.7917, 0.9662], ["O", 0.3694, 0.8281, 0.9034], ["Ti", 0.4898, 0.8482, 0.6642], ["O", 0.157, 0.247, 0.8103], ["O", 0.1667, 0.6367, 0.7343], ["O", 0.7423, 0.5575, 0.7496], ["O", 0.562, 0.2977, 0.9096], ["O", 0.9592, 0.8897, 0.7391], ["O", 0.8033, 0.7665, 0.6946], ["Ti", 0.6096, 0.667, 0.8729], ["O", 0.8673, 0.1416, 0.9591], ["O", 0.2183, 0.6624, 0.853], ["O", 0.057, 0.1467, 0.9017], ["O", 0.2616, 0.1097, 0.8837], ["Si", 0.689, 0.4493, 0.8996], ["O", 0.3676, 0.6711, 0.6464], ["Ti", 0.2026, 0.5888, 0.818], ["O", 0.5738, 0.0235, 0.8603], ["Si", 0.9605, 0.4729, 0.9264], ["O", 0.1762, 0.8298, 0.6434], ["O", 0.0394, 0.4357, 0.8095], ["O", 0.5044, 0.904, 0.7488], ["Si", 0.145, 0.7105, 0.7623], ["O", 0.1753, 0.8672, 0.7567], ["Ti", 0.8061, 0.0291, 0.6671], ["Ti", 0.7077, 0.6012, 0.6733], ["O", 0.6759, 0.8198, 0.9617], ["O", 0.8856, 0.8587, 0.9149], ["O", 0.5145, 0.9525, 0.8069], ["Si", 0.1151, 0.48, 0.7208], ["O", 0.7718, 0.4797, 0.682], ["O", 0.9751, 0.4303, 0.7013], ["O", 0.8454, 0.7022, 0.9588], ["O", 0.525, 0.5181, 0.849], ["Si", 0.3506, 0.3425, 0.9491], ["Ti", 0.5302, 0.1749, 0.9388], ["Ti", 0.4003, 0.5552, 0.6792], ["O", 0.3296, 0.3356, 0.9147], ["Si", 0.8209, 0.5155, 0.774], ["O", 0.3208, 0.6991, 0.9613], ["Ti", 0.1908, 0.7438, 0.8856], ["Ti", 0.571, 0.9293, 0.8954], ["O", 0.6318, 0.8154, 0.7985], ["O", 0.4907, 0.7207, 0.6933], ["O", 0.9185, 0.0423, 0.6988], ["O", 0.2794, 0.2427, 0.6972], ["O", 0.6155, 0.2451, 0.8239], ["O", 0.311, 0.0374, 0.8333], ["O", 0.4292, 0.9883, 0.9614]]}, "definitions": "The barrier for holes is the channel's valence edge less the insulator's, and that for electrons is the insulator's conduction edge less the channel's. By our own rule, the glass's valence edge passes over one filled level for every 20 anions, which in oxides usually puts it 0.2 to 0.7 eV under the highest, and with nitrogen can put it further. Its conduction edge passes over up to as many empty levels that are spread over fewer than ten atoms.", "run_times": ["r²SCAN and HSE06 on the channel's crystal (4 atoms): 11 s on 16 vCPUs (Intel Xeon).", "melt, quench and vibrations of the glass with PET-MAD, 6 runs (108 atoms): 1,566 to 6,342 s each on 4 vCPUs (AMD EPYC, Intel Xeon).", "r²SCAN relaxation of the glass in the DFT code, 6 runs (108 atoms): 240 to 844 s each on 16 vCPUs (AMD EPYC, Intel Xeon).", "levels of the glass in the DFT code, once with HSE06 and twice with dielectric-dependent PBE0, 6 runs (108 atoms): 323 to 597 s each on 16 vCPUs (AMD EPYC, Intel Xeon).", "melt and quench of the insulator on the channel with PET-MAD, 10 runs (288 atoms): 928 to 2,780 s each on 16 vCPUs (AMD EPYC, Intel Xeon).", "r²SCAN relaxation of the stack in the DFT code, 10 runs (378 atoms): 370 to 605 s each on 16 vCPUs (AMD EPYC, Intel Xeon)."]}